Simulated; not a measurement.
{"formula": "SiTe", "space_group": "Cmc2_1", "property": "large polarons", "method": {"name": "r²SCAN+rVV10, by Fröhlich's model and Feynman's solution of it, from the band masses, the Born charges and the vibrations at Γ, with the response to a field in r²SCAN", "program": "dft", "known_error": "In our tests on six simple semiconductors and halides, the electrons' coupling lay within 20% of the value that follows from measurements in five (listed by Devreese, arXiv:cond-mat/0004497) and was half of it in CuCl (whose measured phonon we took from memory), and holes, edges of d or f bands and compounds of Pb, Bi or Po weren't tested."}, "notes": ["Spin–orbit coupling is left out. Where an edge is made of the levels of Te, other than s levels, it can change that carrier's mass severalfold, and the other values change with the mass.", "Masses are in electron masses, at the polar phonons' energy from each band edge, and α is the Fröhlich coupling. The model leaves out short-range forces, which can trap a carrier whatever its α.", "Here k is in the reciprocal vectors of the cell that is given.", "The remaining notes are on the crystal's structure and ground state.", "Without spin–orbit coupling, a narrow gap in r²SCAN+rVV10 of a compound of Sb, Te, Hg or Tl can be too wide as well as too narrow."], "caution": "Some of these results are doubtful; see the notes after them.", "structure": {"cell": {"a": 3.839, "b": 14.692, "c": 4.066}, "sites": [["Si", "4a", 0, 0.0414, 0], ["Te", "4a", 0, 0.3496, 0.3936]], "relaxed_in": "r²SCAN+rVV10", "starting_structure": "a calculated one from the Alexandria database"}, "values": {"electron_frohlich_coupling": 0.238, "electron_polaron_binding_meV": 3.9, "electron_polaron_mass_m_e": 0.24, "hole_frohlich_coupling": null, "hole_polaron_binding_meV": null, "hole_polaron_mass_m_e": null, "mean_longitudinal_polar_phonon_meV": 15}, "ground_state": {"method": "r²SCAN+rVV10", "program": "dft", "energy_above_hull_meV_per_atom": 58, "magnetic_order": "none"}, "notes_on_the_results": {"notes": ["ε∞ is 10.67 and ε₀ is 13.0, and 1/ε∞ − 1/ε₀, as a mean over directions, is 0.0158. The longitudinal polar modes that screen most lie between 9 and 40 meV. One mean stands for them only roughly.", "Electrons, at the zone-boundary point k = (0.5, 0.5, 0): the conductivity mass is 0.23, and α uses ⟨√m⟩² = 0.27. Summed over the polar modes, α is 0.24, and with a mean phonon of 16 meV the length √(ħ/2mω) is 29.4 Å. The polaron is bound by 3.9 meV, and its mass is 0.24. With the band's anisotropy, the coupling is taken to add to the polaron's mass as α = 0.31 would in a round band. By direction and band, the masses run from about 0.15 to 1.2 or more, so one mass stands for them only roughly.", "Holes, at a point near k = (0, 0.78, 0.1): the conductivity mass is 0.44, and α uses ⟨√m⟩² = 0.67. Summed over the polar modes, α is 0.35, and with a mean phonon of 17 meV the length √(ħ/2mω) is 18.1 Å. The polaron is bound by 6.0 meV, and its mass is 0.49. With the band's anisotropy, the coupling is taken to add to the polaron's mass as α = 0.60 would in a round band. By direction and band, the masses run from about 0.18 to 3.0 or more, so one mass stands for them only roughly. None of these numbers for the holes counts as a value, since in r²SCAN+rVV10 another valley at a point near k = (0.45, 0, 0), or a flat stretch of the band, lies within 0.05 eV of their edge, and the model leaves that out.", "With so narrow a calculated gap, ε∞ and a light band's mass can be far off, and the polarons' values with them."]}, "run_times": {"this_property": ["r²SCAN+rVV10 finite-difference Γ-point phonons with their ground state (4 atoms, 336 k-points): 23 s on 16 vCPUs (AMD EPYC).", "r²SCAN DFPT permittivity and Born charges with their ground state (4 atoms, 336 k-points, further k-points of its own for the field's response): 66 s on 4 vCPUs (Intel Xeon 6975P-C).", "r²SCAN+rVV10 single point with band energies, 5 runs (4 atoms, 216 k-points): from 8 s (bands at 1 k-point) to 14 s (bands at 204 k-points) on 4 vCPUs (AMD EPYC), summing to 55 s.", "Together these used 14 vCPU-minutes."]}}